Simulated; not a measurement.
{"formula": "Sc3Rh2PtGa3", "space_group": "P-62m", "property": "Bader charges", "method": {"name": "r²SCAN, with Bader's analysis of the density", "program": "our DFT code", "known_error": "In our tests on over 100 crystals, our DFT code's and VASP's mean charges of an element differed by 0.01 e in the median, and by about 0.3 e at most, in perchlorates, where our DFT code's match a calculation with all the electrons."}, "notes": ["A Bader charge is not an oxidation state: in a salt it's usually smaller, and in an alloy it also counts how the atoms share the space.", "Our own script averages the atoms' charges, and gives any maximum of the density on a bond between two like atoms of a non-metal or metalloid to those atoms.", "Electrons between the atoms, as in an electride, count as an atom's unless the density has a maximum there.", "The values leave out spin–orbit coupling."], "values": {"mean_charges_e": {"Sc": 1.6, "Rh": -1.63, "Pt": -1.62, "Ga": 0.02}, "mean_basin_volumes_Å3": {"Sc": 10.8, "Rh": 24.0, "Pt": 23.5, "Ga": 16.3}}, "structure": {"cell": {"a": 7.073, "c": 3.523}, "sites": [["Sc", "3f", 0.4016, 0, 0], ["Rh", "2d", "1/3", "2/3", 0.5], ["Pt", "1a", 0, 0, 0], ["Ga", "3g", 0.731, 0, 0.5]], "relaxed_in": "r²SCAN", "starting_structure": "a calculated one from the Open Quantum Materials Database"}, "ground_state": {"method": "r²SCAN", "program": "our DFT code", "energy_above_hull_meV_per_atom": 47, "magnetic_order": "none"}, "run_times": {"this_property": ["Our DFT code, r²SCAN single point with Bader charges (9 atoms, 686 k-points): 34 s on 4 vCPUs (AMD EPYC)."]}}